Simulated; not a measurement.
{"film": "amorphous In–Ga–Zn oxide (In:Ga:Zn = 3:2:1)", "defect": "an oxygen vacancy", "method": "Plane-wave PAW DFT in VASP 6.6.1, with the potentials In_d, Ga_d_GW, Zn, O and H, at 450 eV, in a periodic amorphous cell of about 72 metal atoms, made self-consistent at the one k-point (¼, ¼, ¼). Each run begins with a rough one in PBEsol, which in a charged cell gives a BRMIX warning, as it starts from neutral atoms. Every run is a single point at a structure that r²SCAN relaxed in our DFT code, in a cell that a learned potential had quenched. A defect's structure is a minimum from a search about one site. It needn't be the lowest there, nor its charge the stable one. The cell has one defect for about 100 O, and a uniform background cancels any charge. Its O are matched to the perfect film's by the least movement, which also names any vacant site, and a distance from the defect is from the nearest of that site and its H. r²SCAN and LAK are meta-GGAs, and HSE06 is a screened hybrid. A hyperfine coupling, as ESR or ENDOR sees it, is between the cell's one unpaired electron and a nucleus, with the atoms at rest, scalar relativity and no spin–orbit coupling. It has an isotropic (Fermi contact) part and a dipolar one, and its principal values include both. The core's polarisation is included for O, and left out for the metals. The nuclear g-factors are 5.586 for ¹H, −0.758 for ¹⁷O, 1.231 for ¹¹⁵In, 1.344 for ⁶⁹Ga and 0.350 for ⁶⁷Zn, from PySCF's table. An atom's spin is that within its own sphere, so the atoms' spins add up to less than one, and H's small sphere holds only about 37% of a neutral H atom's. The spread is the share of the atoms over which the spin lies, by the participation ratio of their spins' sizes. The pattern's standard deviation is that in field of all the ESR lines together, resolved splittings included, from the couplings of all the cell's In, Ga and H, taken as those isotopes, over all directions, at a g of 2 and in a much greater field. It isn't one line's width, and where one nucleus gives most of it, ESR may see separate lines. In, Ga and Zn count as bonded to O within 2.65, 2.35 and 2.5 Å, and to H within 2.45, 2.2 and 2.25, and H to O within 1.3.", "film's_making": "The film is modelled by 8 cubic, periodic and stoichiometric cells of 174 atoms, with no surface and no hydrogen of their own. A learned potential cooled each from a melt, at 10 K/ps from 1,900 to 700 K, at no pressure. r²SCAN relaxed the cells to zero pressure, though a cube keeps a shear stress of about 1 GPa, and aged them: it put a vacancy (neutral, and +2) or a proton at each O, or a hydride beside each metal atom, relaxed, undid that and relaxed again, and kept any form that was over 0.04 eV lower with no O–O or metal–metal bond. A wider search can still find lower ones. A sputtered or ALD film isn't made so, and its structure may differ.", "known_errors": "Such a form is almost never the stable one, and many sites have none. Of about 2,100, 99% lay over the mean of the two neighbouring charges in HSE06, and a neutral H atom by 1.7 to 3.2 eV. In eight small radicals in r²SCAN, each element's largest principal values were on average within 3% of those of PySCF with all electrons. In another, whose spin lies in a p orbital of O, r²SCAN's isotropic part there was 50% too large, and HSE06's 4%. At a Zn with spin in its d shell, the core's term that is left out can exceed the isotropic coupling. In six defects' cells in r²SCAN, four k-points moved the largest isotropic coupling by at most 3%, though in three the gap closed, so a larger cell, which wasn't tried, might not hold the electron so. LAK's and HSE06's values are at r²SCAN's structure, and would differ at their own. No second code has repeated a film.", "lab_check": "Against the largest principal values at ten nuclei, of interstitial Zn in ZnSe, H in CaF₂, muonium in MgO and the radicals ZnH, GaO and InO, HSE06's median miss was 5%, with eight within 30%, which passes our bars of 15% and three quarters. r²SCAN's was 5%, and LAK's 6%. But the only Ga and In among them, in GaO and InO, were 46 and 68% too small in HSE06, 30 and 44% in r²SCAN, and 10 and 12% in LAK. We found no measured coupling of a vacancy, or in a film.", "series": "Hyperfine couplings: oxygen vacancies in amorphous In–Ga–Zn oxide (In:Ga:Zn = 3:2:1)", "cell": {"name": "cell 7, site 76", "atoms_with_no_defect": "In36 Ga24 Zn12 O102", "side_Å": 13.07, "film's_density_g/cm³": 6.15}, "charge": "+1", "metals_about_the_vacant_site_in_the_perfect_film": "In3", "atoms_within_4_Å_of_the_defect_or_described_below,_by_their_numbers_in_this_cell,_xyz_in_Å": "the vacant site: 0.00 0.00 0.00; In 14: -1.28 -0.15 -1.70; In 34: -0.45 2.39 0.09; O 81: 1.96 -0.42 1.66; O 93: 1.61 2.45 0.09; O 88: -2.35 1.71 -0.45; O 83: -0.41 1.95 -2.16; O 132: -0.71 -3.05 0.33; In 27: -1.92 0.54 2.52; O 147: -2.80 -1.33 -0.91; In 31: 2.82 -1.63 0.19; O 171: 2.46 -1.54 -1.84; O 123: -1.00 2.41 2.23; O 98: -0.57 -1.60 -3.03; Ga 45: 1.10 -1.03 3.16; In 25: 2.88 1.48 1.38; O 112: -0.15 0.23 3.58; O 97: -2.71 -1.35 2.27; O 106: 3.78 0.29 -0.21; Ga 40: 3.38 0.05 -2.10; In 9: 1.28 2.59 -3.17; In 12: -4.36 2.01 0.18", "about_this_form": ["In r²SCAN this form's highest filled level lies over the conduction edge or within 0.6 eV of it, so in a larger cell the band may take its electrons."], "electrons": "one more than O²⁻, OH⁻, H⁻ and H₂ need", "spin's_spread": {"r²SCAN": 0.137, "LAK": 0.108, "HSE06": 0.093}, "atom_with_the_most_spin_in_its_sphere": {"r²SCAN": "In 14", "LAK": "In 14", "HSE06": "In 14"}, "nuclei,_which_are_any_H_and_the_atoms_with_the_most_spin_or_contact_density": [{"nucleus": "¹¹⁵In of atom 14", "neighbours": "O at 2.08, 2.09, 2.13, 2.33 and 2.49 Å; nearest metal In at 3.18 Å", "from_the_defect_Å": 2.14, "in_the_perfect_film": "O at 2.08, 2.13, 2.14, 2.15, 2.39 and 2.40 Å; nearest metal In at 3.10 Å", "moved_from_there_Å": 0.09, "spin_in_s,_p_and_d": {"r²SCAN": "0.070 0.039 0.002", "LAK": "0.080 0.046 0.000", "HSE06": "0.086 0.041 0.003"}, "isotropic_coupling_MHz": {"r²SCAN": 2144, "LAK": 2256, "HSE06": 2444}, "principal_values_MHz": {"r²SCAN": [2103, 2105, 2223], "LAK": [2207, 2209, 2352], "HSE06": [2398, 2400, 2535]}}, {"nucleus": "¹⁷O of atom 88", "neighbours_(and_how_many_O_each_metal_has)": "In at 2.10 Å (5 O), In at 2.12 Å (5 O), In at 2.24 Å (6 O), In at 2.49 Å (5 O)", "from_the_defect_Å": 2.94, "in_the_perfect_film": "In at 2.11 Å (5 O), In at 2.15 Å (6 O), In at 2.22 Å (6 O), In at 2.40 Å (6 O)", "moved_from_there_Å": 0.06, "spin_in_s,_p_and_d": {"r²SCAN": "0.009 0.020 0.000", "LAK": "0.009 0.025 0.000", "HSE06": "0.011 0.019 0.000"}, "isotropic_coupling_MHz": {"r²SCAN": -81, "LAK": -82, "HSE06": -98}, "principal_values_MHz": {"r²SCAN": [-76, -77, -89], "LAK": [-78, -78, -92], "HSE06": [-93, -94, -108]}}, {"nucleus": "¹¹⁵In of atom 34", "neighbours": "O at 2.03, 2.06, 2.10, 2.21 and 2.30 Å; nearest metal Ga at 3.13 Å", "from_the_defect_Å": 2.44, "in_the_perfect_film": "O at 2.06, 2.10, 2.15, 2.23, 2.27 and 2.32 Å; nearest metal In at 3.10 Å", "moved_from_there_Å": 0.21, "spin_in_s,_p_and_d": {"r²SCAN": "0.018 0.007 0.003", "LAK": "0.017 0.007 0.004", "HSE06": "0.023 0.009 0.004"}, "isotropic_coupling_MHz": {"r²SCAN": 542, "LAK": 494, "HSE06": 637}, "principal_values_MHz": {"r²SCAN": [531, 533, 563], "LAK": [481, 482, 518], "HSE06": [624, 625, 662]}}, {"nucleus": "¹⁷O of atom 83", "neighbours_(and_how_many_O_each_metal_has)": "In at 2.07 Å (4 O), In at 2.26 Å (6 O), In at 2.30 Å (5 O), In at 2.33 Å (5 O)", "from_the_defect_Å": 2.94, "in_the_perfect_film": "In at 2.05 Å (4 O), In at 2.20 Å (6 O), In at 2.32 Å (6 O), In at 2.39 Å (6 O)", "moved_from_there_Å": 0.06, "spin_in_s,_p_and_d": {"r²SCAN": "0.010 0.013 0.000", "LAK": "0.010 0.019 0.000", "HSE06": "0.012 0.011 0.000"}, "isotropic_coupling_MHz": {"r²SCAN": -97, "LAK": -99, "HSE06": -115}, "principal_values_MHz": {"r²SCAN": [-94, -94, -102], "LAK": [-95, -95, -105], "HSE06": [-112, -112, -122]}}, {"nucleus": "¹¹⁵In of atom 12", "neighbours": "O at 2.08, 2.09, 2.12, 2.16 and 2.17 Å; nearest metal In at 3.28 Å", "from_the_defect_Å": 4.8, "in_the_perfect_film": "O at 2.09, 2.10, 2.11, 2.16 and 2.17 Å; nearest metal In at 3.25 Å", "moved_from_there_Å": 0.13, "spin_in_s,_p_and_d": {"r²SCAN": "0.009 0.003 0.001", "LAK": "0.009 0.003 0.001", "HSE06": "0.011 0.003 0.001"}, "isotropic_coupling_MHz": {"r²SCAN": 288, "LAK": 245, "HSE06": 305}, "principal_values_MHz": {"r²SCAN": [285, 286, 294], "LAK": [242, 243, 252], "HSE06": [302, 302, 312]}}, {"nucleus": "¹¹⁵In of atom 9", "neighbours": "O at 2.05, 2.06, 2.07 and 2.08 Å; nearest metal Ga at 3.31 Å", "from_the_defect_Å": 4.29, "in_the_perfect_film": "O at 2.04, 2.05, 2.07 and 2.08 Å; nearest metal Ga at 3.31 Å", "moved_from_there_Å": 0.07, "spin_in_s,_p_and_d": {"r²SCAN": "0.011 0.002 0.000", "LAK": "0.010 0.002 0.000", "HSE06": "0.012 0.003 0.000"}, "isotropic_coupling_MHz": {"r²SCAN": 330, "LAK": 278, "HSE06": 341}, "principal_values_MHz": {"r²SCAN": [328, 328, 335], "LAK": [275, 276, 283], "HSE06": [337, 338, 347]}}], "ESR_pattern's_standard_deviation_mT": {"whole": {"r²SCAN": 239.0, "LAK": 244.7, "HSE06": 269.2}, "without_the_nucleus_that_adds_most": {"r²SCAN": 93.3, "LAK": 79.0, "HSE06": 97.6}}, "run_times": ["r²SCAN single point with spin, and hyperfine couplings, in VASP (173 atoms): 2,766 s on 16 vCPUs (AMD EPYC).", "LAK single point with spin, and hyperfine couplings, in VASP (173 atoms): 1,738 s on 16 vCPUs (Intel Xeon).", "HSE06 single point with spin, and hyperfine couplings, in VASP (173 atoms): 4,465 s on 32 vCPUs (Intel Xeon)."]}